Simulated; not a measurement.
{"formula": "CaIn2P2", "space_group": "P6_3/mmc", "property": "electric field gradients and quadrupole couplings", "method": {"name": "r²SCAN", "program": "dft", "known_error": "In our tests on 74 crystals, 83 quadrupole couplings of various elements lay typically 10% from the measured ones, and within 25% four times in five, though small ones can be far off."}, "notes": ["The gradients are for atoms at rest. Vzz is the tensor's principal value of largest size. A coupling is the size of eQVzz/h, for the isotope's tabulated quadrupole moment Q (Stone, IAEA, INDC(NDS)-0833, 2021).", "Spin–orbit coupling is left out, which can move the gradients at and beside In. In our tests it moved some heavy elements' by next to nothing, and Bi's in Bi₂Se₃ by over half."], "structure": {"cell": {"a": 4.049, "c": 17.479}, "sites": [["Ca", "2a", 0, 0, 0], ["In", "4f", "1/3", "2/3", 0.1701], ["P", "4f", "1/3", "2/3", 0.6027]], "relaxed_in": "r²SCAN", "starting_structure": "a measured one from the Crystallography Open Database"}, "values": {"sites": {"Ca": {"Vzz_1e21_V_per_m2": 0.44, "asymmetry": 0.0, "isotope": "43Ca", "quadrupole_coupling_size_MHz": 0.434, "highest_NQR_line_MHz": 0.093}, "In": {"Vzz_1e21_V_per_m2": -10.3, "asymmetry": 0.0, "Vzz_axis": "along c (towards a neighbouring In)", "isotope": "115In", "quadrupole_coupling_size_MHz": 191, "highest_NQR_line_MHz": 31.9}, "P": {"Vzz_1e21_V_per_m2": -2.33, "asymmetry": 0.0}}}, "ground_state": {"method": "r²SCAN", "program": "dft", "energy_above_hull_meV_per_atom": 0, "magnetic_order": "none"}, "notes_on_the_results": {"notes": ["By Löwdin's projections, In's p orbital along the axis of Vzz holds 0.74 electrons, and the two across it 0.51 each on average. These counts move charge from anions to cations, so they compare only between sites with like neighbours, and to about 0.03 electron. They can explain a change of tens of percent in a gradient, but no smaller one.", "The remaining notes are on the crystal's structure and ground state.", "At its size, the gap in r²SCAN is typically 20 to 40% too narrow, by our tests, and can be under half the real one."]}, "run_times": {"this_property": ["r²SCAN single point with electric field gradients (10 atoms, 243 k-points): 4 s on 4 vCPUs (AMD EPYC).", "r²SCAN single point (10 atoms, 243 k-points): 5 s on 4 vCPUs (AMD EPYC).", "Together these used 36 vCPU-seconds."]}}